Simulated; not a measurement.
{"formula": "CaLa2Pt", "space_group": "R3m", "property": "plasma frequency and Fermi velocity", "method": {"name": "r²SCAN", "program": "The DFT code and BoltzTraP2 26.3.1", "known_error": "In our tests on 28 metals, its plasma frequencies missed the measured ones by 13% in the median and were mostly too high, most of all in the magnets Fe and FeSn, at 1.7 and 2.6 times the measured."}, "notes": ["BoltzTraP2 interpolated the bands from 1128 irreducible k-points. The sums over the Fermi surface are at 300 K, without spin–orbit coupling. The plasma frequency is Drude's, unscreened. All electrons are taken to have one mean free path λ, which isn't calculated. Correlations that make electrons heavier are left out.", "These are the figures of the magnetic order that is given, and can change much with that order.", "The remaining notes are on the crystal's structure and ground state.", "r²SCAN can give a metal moments that are too large, or that the real one lacks, and can choose the wrong order."], "caution": "The crystal's structure or ground state is in some doubt; see the notes after the results.", "structure": {"cell": {"a": 4.186, "c": 30.01}, "sites": [["Ca", "3a", 0, 0, 0], ["La", "3a", 0, 0, 0.2224], ["La", "3a", 0, 0, 0.4459], ["Pt", "3a", 0, 0, 0.8347]], "relaxed_in": "r²SCAN", "starting_structure": "a calculated one from the Alexandria database"}, "values": {"plasma_frequency_eV": 1.64, "rms_fermi_velocity_1e5_m_per_s": 2.5, "resistivity_times_mean_free_path_1e-16_ohm_m2": 48.8, "lowest_plasma_frequency_eV": 1.29, "highest_plasma_frequency_eV": 1.79, "resistivity_times_mean_free_path_along_best_axis_1e-16_ohm_m2": 42.1, "resistivity_times_mean_free_path_along_worst_axis_1e-16_ohm_m2": 71.9, "spin_polarisation_of_current_percent": 11}, "ground_state": {"method": "r²SCAN", "program": "dft", "energy_above_hull_meV_per_atom": 86, "magnetic_order": "ferrimagnetic", "kind_of_order_is_decided_in_this_method": false}, "notes_on_the_results": {"notes": ["The plasma frequency is 1.79 eV in the ab plane and 1.29 along c, with a root mean square of 1.64.", "The resistivity times λ is 42.1 × 10⁻¹⁶ Ω m² in the ab plane and 71.9 along c, with a harmonic mean of 48.8.", "The mean plasma frequency is 1.23 eV for the majority spin and 1.09 eV for the minority spin, which add in squares. In these sums the two spins have 0.36 and 0.27 states per eV and atom, with root-mean-square velocities of 2.47 and 2.53 × 10⁵ m/s. With one relaxation time, the current's spin polarisation is 11%, in favour of the majority spin.", "The remaining notes are on the crystal's structure and ground state.", "The magnetic order is undecided, since the lowest states are too close to rank with confidence."]}, "run_times": {"this_property": ["r²SCAN single point with band energies, 7 runs (4 atoms, 1,936 k-points, spin-polarised): from 64 s (bands at 66 k-points) to 2.2 min (bands at 1,128 k-points) on 16 vCPUs (Intel Xeon), summing to 11 min.", "BoltzTraP2, band interpolation and Boltzmann transport, 4 runs (4 atoms, 8 bands): from 4 s (66 irreducible k-points) to 15 s (1,128 irreducible k-points) on 4 vCPUs (AMD EPYC), summing to 29 s.", "Together these used 2.9 vCPU-hours."]}}